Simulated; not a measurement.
{"title": "On fluorinated β-Ga₂O₃(010), with 11.6 F per nm², one Ga atom takes 3 acnac in exchange for the surface's halide", "sort": "ligand exchange", "process": "A model of a step in thermal atomic layer etching. Materials and reagents are varied systematically, so this pair needn't be a known or workable etch.", "surface": "fluorinated β-Ga₂O₃(010), with 11.6 F per nm². The reacting atom is one of the top Ga atoms, chosen for its bonds to F. It starts with 3 F and 2 O as neighbours, of which no F is terminal.", "notation": "Each energy is that of its equation's right side less the left, so it's negative where energy is released. What isn't in square brackets is a gas. acnac is 4-iminopent-2-en-2-olate.", "series": [{"series": "On fluorides and fluorinated surfaces, a metal atom takes 3 acnac in exchange for the surface's halide", "what_changes": "the surface", "here": "fluorinated β-Ga₂O₃(010), with 11.6 F per nm²"}, {"series": "On fluorinated β-Ga₂O₃(010), with 11.6 F per nm², one Ga atom takes 3 of an anionic ligand in exchange for the surface's halide", "what_changes": "the ligand", "here": "acnac"}, {"series": "On fluorinated β-Ga₂O₃(010), with 11.6 F per nm², one Ga atom takes one acnac after another", "what_changes": "their number", "here": 3}, {"series": "On fluorides and fluorinated surfaces, a metal atom takes as many acnac as its valence", "what_changes": "the surface", "here": "fluorinated β-Ga₂O₃(010), with 11.6 F per nm²"}], "method": {"slab": "The slab was cut from the bulk crystal, with 6 planes, of which the lowest 2 are held. Some of the top layer's O were each exchanged for two F, at places that were sought with the learned potential PET-MAD and ranked in r²SCAN+rVV10. Its back has the same ending, which is held too. For this record DFT relaxed all but the 48 held atoms of the slab's 136 (Ga₄₈O₅₆F₃₂), in a periodic cell of 11.59 by 12.21 Å at 104° (1.37 nm²) that is 30 Å high.", "dft": "Plane-wave PAW DFT in our DFT code, with a cutoff of 570 eV (around which the plane waves fade out), the Γ point alone, Gaussian smearing of 0.02 eV and a dipole correction. Each gas is one molecule in a box, at the same cutoff. Structures were converged on r²SCAN+rVV10's own forces, to 0.03 eV/Å unless a doubt says otherwise, by our optimiser, in which a learned potential only chooses the next point. Each energy is then a single point with a search for lower electronic states, magnetic ones included. The values in HSE06-D3(BJ), rev-vdW-DF2, RPBE and ωB97M-V are such single points on r²SCAN+rVV10's structures, and not those methods' own minima or saddles. RPBE has no dispersion term, so can put a state that dispersion binds, as it does a large adsorbed molecule, far too high.", "search": "Each changed surface was searched with the potential PET-MAD-S 1.6, learned from r²SCAN without spin, with D3(BJ) added, in 432 to 912 relaxations from random starts, short hot dynamics, ligands placed anew and hops of anions. Only forms in which every ligand is whole and bonded to the reacting atom, and no other metal atom has moved by over 1.6 Å, were counted. Those counts include a deeper search, from new starts and with more moves of anions, for the surface with 2 acnac on its Ga atom and 2 F fewer, the surface with 3 acnac on its Ga atom and 3 F fewer and the surface without its Ga atom and 3 F. The vacancy was also searched without the limit on moves. Molecules' shapes and spins were searched with the learned potential OrbMol-v2. DFT relaxed the lowest one or few of each, and its own lowest is given. A lower form may exist."}, "known_errors": ["This sort missed our check against the temperatures at which chlorosilanes and TiCl₄ begin to etch fluoride powders, which tests only an order. Over 17 cases, the energy of an atom's whole removal from one flat face in r²SCAN+rVV10 put 28 of 38 like pairs (74%) in the measured order, where the mark was 75% and chance gives 50%. Those cases rest on seven slabs, and no other ligand or sort of surface was tested.", "A search with twice the effort and another seed led DFT to a form of one of the changed surfaces over 0.1 eV lower in 11 of 46 repeated cases (by up to 1.33 eV). Those repeats were made without any deeper search. On halides, slabs with 1.5 to 2.1 times the atoms changed 12 cases' energies by 0.076 eV on average (2.1% of their mean size), and by at most 0.22. VASP, on the same structures and where it found the same total moments, changed 26 cases' energies by 0.035 eV on average (1.3% of their mean size), and by at most 0.18. A finer k-mesh changed 24 cases' energies by 0.007 eV on average (0.2% of their mean size), and by at most 0.08.", "With two or more ligands on the atom, one search alone can miss a far lower form. ", "Molecules and crystals passed our check of the changes between like cases, against measured or tabulated enthalpies, which include the vibrations that these energies lack. r²SCAN+rVV10's mean errors, with their shares of the enthalpies' mean size, were 0.17 eV (5%) for 19 sublimations of halides, 0.10 eV (9%) for 13 gaseous dimers and adducts, 0.31 eV (33%) for 9 gas reactions that each exchange two to four F for Cl (half of it from InF₃ alone) and 0.33 eV (35%) for 4 reactions that form gaseous acetylacetonates. In the first two groups its values mostly lie above the enthalpies. On r²SCAN+rVV10's structures the four shares were 4, 8, 50 and 52% in HSE06-D3(BJ); 11, 10, 39 and 46% in rev-vdW-DF2; 43, 42, 41 and 53% in RPBE; 4, 5, 35 and 24% in ωB97M-V.", "Energies are electronic ones, extrapolated to no smearing, with no zero-point, thermal or entropy terms and no spin–orbit coupling. They hold for this slab and coverage, and the slab's size wasn't varied for this case.", "These are differences between minima. No barrier was calculated, nor any decomposition of the ligands, and each gas is the one written molecule, though some would condense or form larger ones."], "values": [{"quantity": "energy to take up the last ligand from its acid", "definition": "[the surface with 2 acnac on its Ga atom and 2 F fewer] + Hacnac → [the surface with 3 acnac on its Ga atom and 3 F fewer] + HF", "eV": {"r²SCAN+rVV10": -0.28, "HSE06-D3(BJ)": -0.47, "rev-vdW-DF2": -0.4, "RPBE": 0.38, "ωB97M-V": -0.37}, "agreement": "The 4 methods with dispersion agree on the sign, and span 0.19 eV, or 68% of r²SCAN+rVV10's value. RPBE, without dispersion, has the opposite sign to r²SCAN+rVV10."}, {"quantity": "energy for the atom to leave with its ligands", "definition": "[the surface with 3 acnac on its Ga atom and 3 F fewer] → [the surface without its Ga atom and 3 F] + Ga(acnac)₃", "eV": {"r²SCAN+rVV10": 6.13, "HSE06-D3(BJ)": 5.86, "rev-vdW-DF2": 5.25, "RPBE": 1.54, "ωB97M-V": 6.29}, "agreement": "The 4 methods with dispersion agree on the sign, and span 1.04 eV, or 17% of r²SCAN+rVV10's value. RPBE, without dispersion, has the same sign as r²SCAN+rVV10."}, {"quantity": "energy for the atom to leave as its plain halide", "definition": "[the starting surface] → [the surface without its Ga atom and 3 F] + GaF₃", "eV": {"r²SCAN+rVV10": 4.97, "HSE06-D3(BJ)": 4.35, "rev-vdW-DF2": 3.98, "RPBE": 2.21, "ωB97M-V": 4.9}, "agreement": "The 4 methods with dispersion agree on the sign, and span 0.99 eV, or 20% of r²SCAN+rVV10's value. RPBE, without dispersion, has the same sign as r²SCAN+rVV10."}, {"quantity": "energy of the whole removal from this site", "definition": "[the starting surface] + 3 Hacnac → [the surface without its Ga atom and 3 F] + Ga(acnac)₃ + 3 HF", "eV": {"r²SCAN+rVV10": 4.16, "HSE06-D3(BJ)": 3.6, "rev-vdW-DF2": 3.47, "RPBE": 2.54, "ωB97M-V": 4.04}, "agreement": "The 4 methods with dispersion agree on the sign, and span 0.69 eV, or 17% of r²SCAN+rVV10's value. RPBE, without dispersion, has the same sign as r²SCAN+rVV10."}, {"quantity": "energy of the vacancy's healing", "definition": "[the surface without its Ga atom and 3 F] → [the surface without its Ga atom and 3 F, with its other metal atoms free to change sites]", "eV": {"r²SCAN+rVV10": -1.22, "HSE06-D3(BJ)": -1.05, "rev-vdW-DF2": -0.94, "RPBE": -0.64, "ωB97M-V": -1.12}, "agreement": "The 4 methods with dispersion agree on the sign, and span 0.28 eV, or 23% of r²SCAN+rVV10's value. RPBE, without dispersion, has the same sign as r²SCAN+rVV10."}], "notes": ["In the search for the surface with 2 acnac on its Ga atom and 2 F fewer, the learned potential met a form 0.89 eV below its own lowest, in which a ligand was no longer bonded to the reacting atom, and which DFT didn't calculate. That form was passed over, so the state may be metastable.", "In the search for the surface with 3 acnac on its Ga atom and 3 F fewer, the learned potential met a form 0.52 eV below its own lowest, in which a ligand was no longer bonded to the reacting atom, and which DFT didn't calculate. That form was passed over, so the state may be metastable.", "With 3 acnac, the Ga atom has moved 3.3 Å from its site, and is already partly removed.", "The energies of leaving and removal are to the vacancy at the atom's own site. Adding the energy of healing gives them once its neighbours have moved."], "states": {"about": "All of these are r²SCAN+rVV10's, unless a key names another method. An atom's number is its place in the cell, and a bonded neighbour is any atom within about 1.3 times the sum of the covalent radii. A slab's gap and edges are those of the whole thin slab at its k-points, surface states and underside included, so they aren't the material's own. Where a molecule has no bound empty level, its LUMO is a state of its box. The dipole is the whole cell's, and is positive where its positive end is on top. Numbers differ from state to state. Positions are those of the reacting atom, its ligands and their bonded neighbours, or of the atoms around a vacancy, with the vacuum along +z.", "each": [{"state": "the starting surface", "formula": "Ga₄₈O₅₆F₃₂", "bonded_neighbours_Å": {"Ga125": "O102 1.85, O116 1.87, F109 1.93, F131 1.94, F129 1.98"}, "bonds_that_tie_it_to_the_surface_Å": {"Ga125": [1.85, 1.87, 1.93, 1.94, 1.98]}, "bader_charges_e": {"Ga125": 2.11}, "gap_eV": {"r²SCAN+rVV10": 3.34, "HSE06-D3(BJ)": 4.58}, "band_edges_from_the_vacuum_eV": {"r²SCAN+rVV10": {"highest_filled": -8.92, "lowest_empty": -5.59}, "HSE06-D3(BJ)": {"highest_filled": -9.83, "lowest_empty": -5.24}}, "dipole_e_Å": 0.0, "positions_Å": "O102 4.33 -0.01 13.62; F109 5.69 2.14 14.81; O116 2.88 2.11 14.84; Ga125 4.26 0.91 15.23; F129 5.79 0.00 16.08; F131 2.89 0.00 16.27"}, {"state": "the surface with 2 acnac on its Ga atom and 2 F fewer", "formula": "Ga₄₈C₁₀H₁₆N₂O₅₈F₃₀", "other_starts_relaxed_by_dft_lie_higher_by_eV": [0.0, 0.22, 0.22], "bonded_neighbours_Å": {"Ga124": "O102 1.85, O115 1.86, O150 1.93, O135 2.06, F128 2.00"}, "bonds_that_tie_it_to_the_surface_Å": {"Ga124": [1.85, 1.86, 2.0]}, "ligands'_bonds_to_metal_atoms_Å": ["acnac: O135–Ga124 2.06, O135–Ga126 2.05, N141–Ga126 1.94", "acnac: O150–Ga124 1.93, O150–Ga125 2.31, N156–Ga125 1.95"], "rise_from_its_starting_place_Å": 0.05, "bader_charges_e": {"Ga124": 2.03, "O135": -1.25, "N141": -1.31, "O150": -1.25, "N156": -1.33, "sum over the ligands": -1.01}, "gap_eV": {"r²SCAN+rVV10": 2.47, "HSE06-D3(BJ)": 3.33}, "dipole_e_Å": 1.73}, {"state": "the surface with 3 acnac on its Ga atom and 3 F fewer", "formula": "Ga₄₈C₁₅H₂₄N₃O₅₉F₂₉", "other_starts_relaxed_by_dft_lie_higher_by_eV": [0.0, 0.21, 0.37, 0.65, 0.65, 0.75], "bonded_neighbours_Å": {"Ga123": "O134 1.89, O114 1.91, O149 2.10, N140 1.91, N170 2.11"}, "bonds_that_tie_it_to_the_surface_Å": {"Ga123": [1.91]}, "ligands'_bonds_to_metal_atoms_Å": ["acnac: O134–Ga123 1.89, N140–Ga123 1.91", "acnac: O149–Ga116 1.98, O149–Ga123 2.10, N155–Ga116 1.93", "acnac: O164–Ga125 1.98, N170–Ga123 2.11, N170–Ga125 2.04"], "rise_from_its_starting_place_Å": 1.52, "bader_charges_e": {"Ga123": 1.95, "O134": -1.24, "N140": -1.34, "O149": -1.27, "N155": -1.35, "O164": -1.22, "N170": -1.33, "sum over the ligands": -1.52}, "gap_eV": {"r²SCAN+rVV10": 2.5, "HSE06-D3(BJ)": 3.33}, "band_edges_from_the_vacuum_eV": {"r²SCAN+rVV10": {"highest_filled": -5.43, "lowest_empty": -2.93}, "HSE06-D3(BJ)": {"highest_filled": -5.89, "lowest_empty": -2.56}}, "dipole_e_Å": 1.94, "positions_Å": "O114 2.49 2.00 15.10; Ga116 3.06 3.88 14.99; Ga123 1.52 2.00 16.75; Ga125 2.89 -0.10 15.03; O134 2.58 1.98 18.31; C135 2.08 1.66 19.46; C136 3.11 1.45 20.52; C137 0.73 1.55 19.75; C138 -0.32 1.97 18.90; C139 -1.72 2.03 19.42; N140 -0.12 2.32 17.65; H141 3.67 2.38 20.66; H142 2.67 1.16 21.47; H143 3.82 0.69 20.19; H144 0.46 1.26 20.75; H145 -2.27 1.16 19.03; H146 -1.76 2.01 20.51; H147 -2.23 2.91 19.04; H148 -0.91 2.78 17.20; O149 1.72 4.06 16.44; C150 1.92 4.93 17.43; C151 0.68 5.48 18.05; C152 3.16 5.28 17.87; C153 4.38 4.68 17.41; C154 5.63 4.94 18.19; N155 4.42 3.93 16.35; H156 0.16 4.68 18.59; H157 0.91 6.28 18.75; H158 0.00 5.84 17.28; H159 3.24 6.00 18.66; H160 5.45 4.88 19.26; H161 6.43 4.26 17.90; H162 5.94 5.96 17.96; H163 5.30 3.45 16.15; O164 4.19 0.06 16.52; C165 4.09 -0.61 17.59; C166 5.35 -0.91 18.34; C167 2.88 -1.15 18.09; C168 1.64 -0.98 17.51; C169 0.48 -1.78 17.98; N170 1.44 -0.10 16.48; H171 5.89 -1.71 17.83; H172 5.14 -1.23 19.36; H173 6.00 -0.04 18.33; H174 2.95 -1.82 18.93; H175 -0.32 -1.12 18.32; H176 0.08 -2.33 17.12; H177 0.76 -2.48 18.76; H178 0.53 -0.30 16.08"}, {"state": "Hacnac", "formula": "C₅H₉NO", "bonded_neighbours_Å": {"H1": "N8 1.02"}, "bader_charges_e": {"H1": 0.51, "O2": -1.21, "N8": -1.28}}, {"state": "HF", "formula": "HF", "bonded_neighbours_Å": {"H1": "F2 0.92"}, "bader_charges_e": {"H1": 0.72, "F2": -0.72}}, {"state": "the surface without its Ga atom and 3 F", "formula": "Ga₄₇O₅₆F₂₉", "other_starts_relaxed_by_dft_lie_higher_by_eV": [0.31], "bonded_neighbours_Å": {"Ga125": "F129 1.74, O103 1.90, O102 1.94, O115 1.96, O113 2.07", "O115": "Ga117 1.78, Ga99 1.89, Ga125 1.96", "O102": "Ga81 1.84, Ga98 1.87, Ga125 1.94", "Ga117": "F131 1.72, F110 1.94, O115 1.78, O90 1.88", "F129": "Ga125 1.74", "F127": "Ga124 1.72", "Ga97": "O112 1.91, O101 1.92, O85 1.93, O105 2.07, O73 2.13, F110 1.94", "Ga124": "F127 1.72, F109 1.87, O114 1.83, O101 1.87"}, "gap_eV": {"r²SCAN+rVV10": 3.19, "HSE06-D3(BJ)": 4.46}, "dipole_e_Å": -0.48, "positions_Å": "Ga97 4.27 13.74 13.60; O102 1.35 11.76 13.66; O115 -0.17 13.72 14.86; Ga117 1.11 14.94 15.05; Ga124 4.48 10.82 15.21; Ga125 -0.06 11.77 14.98; F127 4.19 11.77 16.62; F129 -0.16 11.69 16.72"}, {"state": "Ga(acnac)₃", "formula": "GaC₁₅H₂₄N₃O₃", "other_starts_relaxed_by_dft_lie_higher_by_eV": [0.07], "bonded_neighbours_Å": {"Ga1": "O17 1.99, O2 1.99, O32 2.01, N23 1.99, N8 2.00, N38 2.02"}, "bader_charges_e": {"Ga1": 2.0, "O2": -1.24, "N8": -1.29, "O17": -1.25, "N23": -1.29, "O32": -1.25, "N38": -1.3}, "homo_lumo_gap_eV": {"r²SCAN+rVV10": 3.48, "HSE06-D3(BJ)": 4.26}, "positions_Å": "Ga1 9.90 10.97 11.32; O2 10.60 11.36 9.50; C3 10.28 10.80 8.40; C4 11.20 11.09 7.24; C5 9.18 9.97 8.21; C6 8.22 9.69 9.20; C7 7.05 8.83 8.82; N8 8.33 10.11 10.44; H9 11.27 12.17 7.11; H10 12.20 10.74 7.49; H11 10.87 10.63 6.32; H12 9.02 9.56 7.22; H13 7.30 7.78 8.98; H14 6.18 9.06 9.44; H15 6.78 8.95 7.77; H16 7.56 9.83 11.03; O17 8.94 12.70 11.47; C18 9.47 13.87 11.49; C19 8.51 15.00 11.25; C20 10.81 14.14 11.73; C21 11.79 13.16 12.00; C22 13.19 13.64 12.26; N23 11.54 11.88 12.01; H24 7.69 14.95 11.97; H25 8.99 15.98 11.32; H26 8.06 14.88 10.26; H27 11.12 15.17 11.73; H28 13.19 14.51 12.93; H29 13.81 12.86 12.69; H30 13.65 13.96 11.32; H31 12.34 11.30 12.19; O32 10.94 9.25 11.31; C33 10.62 8.19 11.93; C34 11.29 6.93 11.44; C35 9.73 8.11 13.01; C36 9.11 9.22 13.62; C37 8.40 8.98 14.92; N38 9.17 10.44 13.12; H39 12.38 7.08 11.47; H40 11.03 6.06 12.03; H41 11.02 6.77 10.40; H42 9.58 7.15 13.46; H43 9.13 8.88 15.73; H44 7.73 9.81 15.16; H45 7.82 8.06 14.88; H46 8.70 11.14 13.69"}, {"state": "GaF₃", "formula": "GaF₃", "bonded_neighbours_Å": {"Ga1": "F4 1.72, F2 1.72, F3 1.72"}, "bader_charges_e": {"Ga1": 2.07, "F4": -0.69}}, {"state": "the surface without its Ga atom and 3 F, with its other metal atoms free to change sites", "formula": "Ga₄₇O₅₆F₂₉", "other_starts_relaxed_by_dft_lie_higher_by_eV": [0.27, 0.5], "bonded_neighbours_Å": {"Ga124": "O112 1.88, O114 1.89, O102 1.91, O103 1.95, F127 1.94", "O114": "Ga116 1.81, Ga124 1.89, Ga99 1.94", "O102": "Ga81 1.82, Ga98 1.89, Ga124 1.91", "Ga116": "F130 1.72, F126 1.92, O114 1.81, O90 1.85", "F127": "Ga125 1.87, Ga124 1.94", "Ga97": "O85 1.89, O111 1.89, O101 1.93, O105 2.02, O73 2.20, F126 1.94", "Ga98": "O86 1.87, O112 1.88, O102 1.89, O107 1.96, O74 1.98", "Ga125": "F128 1.86, F127 1.87, F110 1.90, F109 1.90, O103 2.02, O104 2.03"}, "gap_eV": {"r²SCAN+rVV10": 3.37, "HSE06-D3(BJ)": 4.61}, "dipole_e_Å": -0.31}]}, "run_times": ["r²SCAN+rVV10 relaxation in our DFT code, with the learned potential PET-MAD choosing the steps, 18 runs (132 to 178 atoms): 33 to 871 s each on 16 vCPUs (AMD EPYC, Intel Xeon).", "r²SCAN+rVV10 single point in our DFT code, with a search for lower electronic states, 18 runs (132 to 178 atoms): 56 to 461 s each on 16 vCPUs (AMD EPYC, Intel Xeon, Intel Xeon 6975P-C).", "search for low forms with the learned potential PET-MAD and D3(BJ), 7 runs (132 to 178 atoms): 2,077 to 7,898 s each on 16 vCPUs (AMD EPYC, Intel Xeon).", "search for low forms with the learned potential PET-MAD and D3(BJ), 3 runs (132 to 136 atoms): 1,759 to 1,982 s each on 32 vCPUs (AMD EPYC, Intel Xeon).", "rev-vdW-DF2 single point in our DFT code, with a search for lower electronic states, 5 runs (132 to 178 atoms): 44 to 167 s each on 16 vCPUs (AMD EPYC, AMD EPYC 9755, Intel Xeon).", "RPBE single point in our DFT code, with a search for lower electronic states, 5 runs (132 to 178 atoms): 32 to 166 s each on 16 vCPUs (AMD EPYC, Intel Xeon).", "HSE06-D3(BJ) single point in our DFT code, with a search for lower electronic states, 3 runs (132 to 136 atoms): 14 to 20 s each on one H200.", "ωB97M-V single point in our DFT code, with a search for lower electronic states, 3 runs (132 to 136 atoms): 28 to 46 s each on one H200.", "HSE06-D3(BJ) single point in our DFT code, with a search for lower electronic states, 2 runs (164 to 178 atoms): 19 to 20 s each on one H100.", "ωB97M-V single point in our DFT code, with a search for lower electronic states, 2 runs (164 to 178 atoms): 41 to 45 s each on one H100.", "search for a molecule's low forms with the learned potential OrbMol-v2, 4 runs (2 to 46 atoms): 16 to 562 s each on 8 vCPUs (AMD EPYC, Intel Xeon).", "r²SCAN+rVV10 relaxation of a molecule in our DFT code, with the learned potential OrbMol-v2 choosing the steps, 5 runs (2 to 46 atoms): 12 to 184 s each on 16 vCPUs (AMD EPYC).", "r²SCAN+rVV10 single point of a molecule in our DFT code, with a search for lower electronic states, 3 runs (2 to 16 atoms): 29 to 53 s each on 8 vCPUs (AMD EPYC).", "rev-vdW-DF2 single point of a molecule in our DFT code, with a search for lower electronic states, 3 runs (2 to 16 atoms): 18 to 33 s each on 8 vCPUs (AMD EPYC).", "RPBE single point of a molecule in our DFT code, with a search for lower electronic states, 3 runs (2 to 16 atoms): 9 to 18 s each on 8 vCPUs (AMD EPYC).", "HSE06-D3(BJ) single point of a molecule in our DFT code, with a search for lower electronic states, 2 runs (16 to 46 atoms): 19 to 22 s each on one H200.", "ωB97M-V single point of a molecule in our DFT code, with a search for lower electronic states, 2 runs (16 to 46 atoms): 20 to 60 s each on one H200.", "HSE06-D3(BJ) single point of a molecule in our DFT code, with a search for lower electronic states, 2 runs (2 to 4 atoms): 19 to 23 s each on 8 vCPUs (AMD EPYC).", "ωB97M-V single point of a molecule in our DFT code, with a search for lower electronic states, 2 runs (2 to 4 atoms): 61 to 66 s each on 8 vCPUs (AMD EPYC).", "r²SCAN+rVV10 single point of a molecule in our DFT code, with a search for lower electronic states, 2 runs (46 atoms): 76 to 98 s each on 16 vCPUs (AMD EPYC).", "rev-vdW-DF2 single point of a molecule in our DFT code, with a search for lower electronic states (46 atoms): 84 s on 16 vCPUs (AMD EPYC).", "RPBE single point of a molecule in our DFT code, with a search for lower electronic states (46 atoms): 54 s on 16 vCPUs (Intel Xeon)."]}